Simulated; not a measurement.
{"formula": "LiBaAlP2", "space_group": "C2/m", "property": "electric field gradients and quadrupole couplings", "method": {"name": "r²SCAN", "program": "dft", "known_error": "In our tests on 74 crystals, 83 quadrupole couplings of various elements lay typically 10% from the measured ones, and within 25% four times in five, though small ones can be far off."}, "notes": ["The gradients are for atoms at rest. Vzz is the tensor's principal value of largest size. A coupling is the size of eQVzz/h, for the isotope's tabulated quadrupole moment Q (Stone, IAEA, INDC(NDS)-0833, 2021). A site's number counts its element's sites in the structure's order."], "values": {"sites": {"Li": {"Vzz_1e21_V_per_m2": 0.037, "asymmetry": 0.25, "isotope": "7Li", "quadrupole_coupling_size_MHz": 0.036, "highest_NQR_line_MHz": 0.018}, "Ba": {"Vzz_1e21_V_per_m2": -6.94, "asymmetry": 0.77, "isotope": "137Ba", "quadrupole_coupling_size_MHz": 39.6, "highest_NQR_line_MHz": 21.7}, "Al": {"Vzz_1e21_V_per_m2": -0.79, "asymmetry": 0.07, "Vzz_axis": "along a", "isotope": "27Al", "quadrupole_coupling_size_MHz": 2.81, "highest_NQR_line_MHz": 0.841}, "P1": {"Vzz_1e21_V_per_m2": 3.65, "asymmetry": 0.16}, "P2": {"Vzz_1e21_V_per_m2": -4.64, "asymmetry": 0.69}}}, "structure": {"cell": {"a": 13.08, "b": 4.068, "c": 9.894, "beta": 122.26}, "sites": [["Li", "4i", 0.151, 0, 0.4339], ["Ba", "4i", 0.3233, 0, 0.8553], ["Al", "4i", 0.4686, 0, 0.3274], ["P", "4i", 0.0525, 0, 0.8285], ["P", "4i", 0.3391, 0, 0.4252]], "relaxed_in": "r²SCAN", "starting_structure": "a calculated one from the Alexandria database"}, "ground_state": {"method": "r²SCAN", "program": "dft", "energy_above_hull_meV_per_atom": 0, "magnetic_order": "none"}, "notes_on_the_results": {"notes": ["By Löwdin's projections, Al's p orbital along the axis of Vzz holds 0.63 electrons, and the two across it 0.60 each on average. These counts move charge from anions to cations, so they compare only between sites with like neighbours, and to about 0.03 electron. In our tests an imbalance of under 0.2 electron followed the gradient poorly.", "The remaining notes are on the crystal's structure and ground state.", "At its size, the gap in r²SCAN is typically 20 to 40% too narrow, by our tests, and can be under half the real one."]}, "run_times": {"this_property": ["r²SCAN single point with electric field gradients (10 atoms, 200 k-points): 25 s on 4 vCPUs (Intel Xeon).", "r²SCAN single point (10 atoms, 200 k-points): 23 s on 4 vCPUs (Intel Xeon).", "Together these used 3.2 vCPU-minutes."]}}